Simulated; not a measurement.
{"formula": "LaCoN3", "space_group": "C2/m", "property": "band gap", "method": {"name": "HSE06, without phonons or spin–orbit coupling, but for the values that name the coupling", "program": "dft", "known_error": "In our tests on eight compounds of Cr, Fe, Co or Ni without moments, HSE06's gap was always wider than the measured one, by 0.5 to 2.3 eV, about as much as it lay above plain r²SCAN's."}, "notes": ["If this gap lies between the filled and the empty d levels of Co, HSE06 may overstate it, since in pyrite it sets such levels over 1 eV farther apart than GW does (Zhang and Jiang, 2021, Front. Chem. 9, 747972).", "HSE06's band edges were sought on its k-mesh, at points where the ground state's bands lie at or near their edges, and where its own levels pointed to a narrower gap. So a place that symmetry doesn't fix is usually taken from those bands, and is only rough.", "Coordinates of k are in the reciprocal axes of the conventional cell.", "The remaining notes are on the crystal's structure and ground state.", "r²SCAN puts the magnetic metals Cr, Fe and Co too low in energy beside many of their compounds, so this crystal's energy above the hull may be too high."], "structure": {"cell": {"a": 10.707, "b": 4.047, "c": 7.445, "beta": 103.04}, "sites": [["La", "4i", 0.1645, 0, 0.2996], ["Co", "4i", 0.4587, 0, 0.3457], ["N", "4i", 0.3506, 0, 0.9617], ["N", "4i", 0.3669, 0, 0.5266], ["N", "4i", 0.3943, 0, 0.1207]], "relaxed_in": "r²SCAN", "starting_structure": "a calculated one from the Materials Project"}, "values": {"band_gap_eV": 1.36, "gap_type": "indirect", "valence_top_at": "zone-boundary point k = (0, 0, 0.5)", "conduction_bottom_at": "zone-boundary point k = (0.5, 0.5, 0)", "least_direct_gap_eV": 1.81, "least_direct_gap_at": "near k = (1, 0.23, −0.48)", "band_gap_with_spin_orbit_eV": 1.36}, "ground_state": {"method": "r²SCAN", "program": "dft", "energy_above_hull_meV_per_atom": 36, "band_gap_eV": 0.68, "magnetic_order": "none"}, "notes_on_the_results": {"notes": ["Spin–orbit coupling doesn't change the gap in r²SCAN on this structure, and so is taken not to change HSE06's."]}, "run_times": {"this_property": ["HSE06 single point with band energies (10 atoms, 108 k-points, bands at 10 k-points): 15 s on 16 vCPUs (AMD EPYC 9R45).", "r²SCAN+SOC single point with band energies (10 atoms, 108 k-points, with a search for the band edges over many further k-points): 15 s on 16 vCPUs (AMD EPYC).", "Together these used 8.0 vCPU-minutes.", "Of these, the runs added for a study of the band edges with spin–orbit coupling (methods run: r²SCAN+SOC) used 4.0 vCPU-minutes.", "A calculation may also rest on runs that weren't added for it."]}}